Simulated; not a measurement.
{"formula": "AcSF", "space_group": "P4/nmm", "property": "point defect", "of": {"defect": "S on F's site"}, "method": {"name": "r²SCAN supercell at one k-point, searched from several starting structures in PBEsol, relaxed in VASP, given its energies by single points in our DFT code, corrected for its size, and set against HSE06's band edges", "program": "VASP 6.6.1 for the supercells' structures, with our DFT code for their energies, our DFT code for the band edges and the permittivity, and pydefect 0.10.1 for the correction", "known_error": "This sort of defect wasn't checked systematically, but donors' levels deeper than 0.1 eV were 0.4 eV from measured ones on average, and anion vacancies' 0.6 eV; formation energies were 0.5 eV off for Schottky and Frenkel pairs, nearly all in halides, and a like calculation of neutral oxygen vacancies was 0.8 eV off. All those tests but the oxygen vacancies' had VASP's energies for the supercells, and not our DFT code's. The cells weren't relaxed again in our DFT code, which would usually change the energies only slightly."}, "notes": ["Charges from +3 to −1 were calculated, in a supercell of 48 atoms whose images lie 11.0 Å apart. There, at one mean-value k-point, away from Γ, VASP relaxed 14 defect structures with PBEsol, and then, with r²SCAN, the best at each charge that the defect held. A relaxation stops, often at its first step in the second functional, once it is predicted to gain under 4 meV more in the first or 8 meV in the second, and that gain is counted. One that runs out of steps may have up to 50 meV left. The size correction (after Kumagai and Oba) uses a static permittivity of 15.4 to 15.9 by axis.", "F₂ is taken as no richer than at 1000 K and 1 bar, and all else is at 0 K.", "The remaining notes are on the crystal's structure and ground state.", "The gap in r²SCAN is typically 20 to 30% too narrow, by our tests."], "caution": "Some of these results are doubtful; see the notes after them.", "structure": {"origin_choice": 2, "cell": {"a": 4.218, "c": 7.1}, "sites": [["Ac", "2c", 0.25, 0.25, 0.2299], ["S", "2c", 0.25, 0.25, 0.6566], ["F", "2a", 0.75, 0.25, 0]], "relaxed_in": "r²SCAN", "starting_structure": "a guess, made by putting other elements into another crystal's structure, and relaxing or resizing it with learned potentials"}, "values": {"host_band_gap_eV": 2.92, "stable_charges": [3, 1, -1], "further_charges_may_be_stable": true, "transition_levels": [{"charges": "+3/+1", "above_valence_band_eV": 0.27, "below_conduction_band_eV": 2.65}, {"charges": "+1/-1", "above_valence_band_eV": 1.21, "below_conduction_band_eV": 1.71}], "formation_energy_with_fermi_level_at_valence_band_top_eV": {"+3": null, "+1": null, "-1": 2.95}, "formation_energy_with_fermi_level_in_mid_gap_eV": 1.5, "growth_for_these_energies": {"favours_the_defect": "most", "chemical_potentials_from_elements_at_0_K_eV": {"S": 0.0, "F": -4.01}, "in_equilibrium_with": ["solid AcS₂ (structure by analogy)"]}, "opposite_growth": {"chemical_potentials_from_elements_at_0_K_eV": {"S": -4.04, "F": -5.94}, "in_equilibrium_with": ["solid Ac₂SF₄ from Alexandria", "solid AcS (structure by analogy)"], "adds_to_formation_energy_eV": 2.12}}, "ground_state": {"method": "r²SCAN", "program": "our DFT code", "energy_above_hull_meV_per_atom": 0, "magnetic_order": "none"}, "notes_on_the_results": {"notes": ["Aligned by the mean electrostatic potential, HSE06's valence-band top lies 0.46 eV below r²SCAN's, and its conduction-band bottom 0.05 eV above r²SCAN's, whose gap is 2.41 eV with the supercell's settings. These values leave out spin–orbit coupling, which narrows the ground state's gap by 0.07 eV. Unless it is said below, a deep level stays put while those edges move, so its depth changes by that edge's shift.", "The formation energies and levels are from single points in our DFT code with r²SCAN, at the same k-point, on the structures that VASP relaxed: the perfect cell's and the defect's at charges of +3, +2, +1, 0 and −1, and also as the trapped hole distorts it. The elements' energies are our DFT code's too, as the chemical potentials are. The structures, the spins, the orbitals that decide which states count and the relaxation that follows a capture are VASP's. So are r²SCAN's own gap and band edges above, and the energy by which the perfect crystal traps a carrier, which therefore compares only roughly with the energies here.", "The level (+3/+1) takes more than one electron at once, but a charge between may be stable, so a negative U isn't shown. The level (+1/−1) takes more than one electron at once, but there the charge 0 lies 0.07 eV higher with its hole self-trapped (and its self-interaction taken out), so near that a negative U isn't shown.", "At a charge of −1, it has 4 Ac at 2.80 Å, 4 F at 3.10 Å and 4 S at 3.34 Å, where F had 4 Ac at 2.67 Å, 4 F at 2.98 Å and 4 S at 3.22 Å. At a charge of +1, it has 1 S at 2.10 Å, 2 Ac at 2.84 Å and 2 F at 2.84 Å, where F had 4 Ac at 2.67 Å, 4 F at 2.98 Å and 4 S at 3.22 Å (of which 2 Ac are now 2.88 to 3.57 Å away, 3 S are now 3.43 to 3.59 Å away and 2 F are now 3.54 Å away), and lies 0.8 Å off the site. At a charge of +3, it has 2 S at 2.09 Å, 2 Ac at 2.81 Å and 2 F at 3.16 Å, where F had 4 Ac at 2.67 Å, 4 F at 2.98 Å and 4 S at 3.22 Å (of which 2 Ac are now 3.49 to 3.53 Å away, 2 S are now 3.90 Å away and 2 F are now 3.24 Å away), and lies 1.0 Å off the site.", "The following capture's numbers are only for information, and aren't settled, since one of its two states is never stable. At a charge of 0 the defect can capture an electron from the conduction-band bottom, which frees 1.77 eV. The atoms then move, by 4.1 amu^½ Å in mass-weighted distance, and give 0.95 eV to phonons, so the emission peaks at 0.83 eV. Of that relaxation, 0.29 eV is the correction for the cell's size, mostly for the ions' polarisation beyond it. The motion and its forces are only those within the cell. By the forces that set off that motion, the phonons' mean energy is 30 meV, and so the Huang–Rhys factor is 32. That makes the band 0.40 eV wide at half its height in the cold, and 0.55 eV at 300 K. The two states' parabolas cross 0.18 eV up, which is the classical barrier to capture without light. Any error in HSE06's gap passes into these energies. This capture is at the level (0/−1), 1.14 eV above the valence-band top and 1.77 eV below the conduction-band bottom. That isn't among the levels above, since the state at a charge of 0 misses being stable by 0.07 eV where it comes nearest. In that state the hole traps itself. It is shared by two S, which close from 3.34 to 2.88 Å and hold 36% of its orbital each.", "That near the valence-band top, and at so high a charge, (+3/+1) may not lie in the gap at all, given the error of the correction for the cell's size.", "With the Fermi level at the valence-band top, the formation energy is 1.81 eV at a charge of 0. By these runs that charge is never stable.", "The level (+3/+1) lies inside r²SCAN's own valence band, and would leave the gap if it moved with that edge to HSE06's. By this method, the last hole at a charge of +3 is bound hardly more deeply, if at all, than one that traps itself in the perfect crystal, which gains 0.34 eV with its self-interaction avoided. So it may belong or pass to the host, and that charge may not be stable. Only the nearest neighbours are listed, so longer bonds may be left out. HSE06 often makes so wide a gap too narrow, by a few tenths of an eV or, in the widest, by over 2 eV, so levels may lie further from one edge or both than is given, and one just inside the true gap may be missed. The edges' error also passes into the formation energies of charged states, and of those with a shallow or localised carrier.", "With two or more holes, this defect may have a lower structure than the search found, since the atoms around it can then bond or move in more ways than were tried. So the values that this is likeliest to change aren't given, and the others are for the structures that were found."]}, "run_times": {"this_property": ["Our DFT code, r²SCAN single point, 8 runs: from 4 s (6 atoms, 64 k-points) to 7.1 min (48 atoms, 1 k-point, spin-polarised) on 4 vCPUs (Intel Xeon), summing to 17 min.", "Our DFT code, HSE06 single point with band energies (6 atoms, 64 k-points, bands at 1 k-point): 24 s on 16 vCPUs (AMD EPYC).", "Our DFT code, r²SCAN single point with band energies, 2 runs (6 atoms, 144 k-points): 7 s (bands at 4 k-points) and 11 s (bands at 18 k-points) on 4 vCPUs (Intel Xeon).", "Our DFT code, r²SCAN DFPT Γ-point phonons, permittivity and Born charges with their ground state (6 atoms, 128 k-points, 128-point k-mesh for the field's response in a reduced basis, 864-point k-mesh for the sum of the electric susceptibility): 65 s on 16 vCPUs (Intel Xeon).", "pydefect, finite-size charge corrections, 22 runs: 2 to 4 s each on 4 vCPUs, summing to 52 s.", "Its runs, timed or not, include those on the perfect crystal, and any on an element, but not those behind its hull of competing phases."]}}